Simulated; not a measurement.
{"formula": "Ra2SrPuO6", "space_group": "P2_1/c", "property": "electric field gradients and quadrupole couplings", "method": {"name": "r²SCAN+U (U = 1 eV on Pu)", "program": "dft", "known_error": "In our tests on 74 crystals, none a known magnet or with a U, 83 quadrupole couplings lay typically 10% from the measured ones, but small ones can be far off, and in four salts with nearly degenerate d orbitals Fe's Mössbauer splittings were mostly 1.6 to 3 times too large."}, "notes": ["The gradients are for atoms at rest. Vzz is the tensor's principal value of largest size. A coupling is the size of eQVzz/h, for the isotope's tabulated quadrupole moment Q (Stone, IAEA, INDC(NDS)-0833, 2021). A site's number counts its element's sites in the structure's order.", "Spin–orbit coupling is left out, which can move the gradients at and beside Pu. In our tests it moved some heavy elements' by next to nothing, and Bi's in Bi₂Se₃ by over half.", "We haven't compared a gradient at Ra with measurement, so the known error doesn't cover it.", "The gradients are those of the magnetic state, whose order, uneven filling of the orbitals or slight distortion can give a site a gradient or an asymmetry that the structure's symmetry forbids. Where it makes a site's atoms differ, the largest is given. An NQR line leaves out the hyperfine field of that order, which would split it.", "The remaining notes are on the crystal's structure and ground state.", "Nearly all the compounds of Ra from which the hull is built are copies of like elements' compounds, so a missing competing phase is likelier than usual.", "With spin–orbit coupling a gap in r²SCAN+U is usually too narrow, so it needn't be nearer the real one than the gap without.", "r²SCAN+U can choose the wrong magnetic order, or give one to a crystal that really has none."], "caution": "The crystal's structure or ground state is in some doubt; see the notes after the results.", "values": {"sites": {"Ra": {"Vzz_1e21_V_per_m2": -13.7, "asymmetry": 0.16}, "Sr": {"Vzz_1e21_V_per_m2": 1.27, "asymmetry": 0.68, "isotope": "87Sr", "quadrupole_coupling_size_MHz": 9.37, "highest_NQR_line_MHz": 1.5}, "Pu": {"Vzz_1e21_V_per_m2": null}, "O1": {"Vzz_1e21_V_per_m2": 2.8, "asymmetry": 0.31, "Vzz_axis": "towards a neighbouring Pu", "isotope": "17O", "quadrupole_coupling_size_MHz": 1.73, "highest_NQR_line_MHz": 0.51}, "O2": {"Vzz_1e21_V_per_m2": 2.78, "asymmetry": 0.74, "Vzz_axis": "towards a neighbouring Pu", "isotope": "17O", "quadrupole_coupling_size_MHz": 1.72, "highest_NQR_line_MHz": 0.475}, "O3": {"Vzz_1e21_V_per_m2": 2.68, "asymmetry": 0.35, "Vzz_axis": "towards a neighbouring Pu", "isotope": "17O", "quadrupole_coupling_size_MHz": 1.66, "highest_NQR_line_MHz": 0.487}}}, "structure": {"cell": {"a": 6.354, "b": 6.28, "c": 10.879, "beta": 125.15}, "sites": [["Ra", "4e", 0.2545, 0.0151, 0.7509], ["Sr", "2a", 0, 0, 0], ["Pu", "2d", 0.5, 0, 0.5], ["O", "4e", 0.2043, 0.0117, 0.2723], ["O", "4e", 0.2863, 0.7089, 0.0335], ["O", "4e", 0.3303, 0.2494, 0.0375]], "relaxed_in": "r²SCAN+U (U = 1 eV on Pu)", "starting_structure": "a guess, made by putting other elements into another crystal's structure, with its cell estimated from like compounds, by learned potentials and a fit to DFT's volumes"}, "ground_state": {"method": "r²SCAN+U", "program": "dft", "energy_above_hull_meV_per_atom": 0, "magnetic_order": "antiferromagnetic"}, "notes_on_the_results": {"notes": ["In 10²¹ V/m², Vzz comes out as −7.15 (asymmetry 0.74) at Pu. That isn't given as a value, since the f shell may be partly filled, and this calculation can't be relied on for which of its orbitals are filled.", "By Löwdin's projections, O1's p orbital along the axis of Vzz holds 1.53 electrons, and the two across it 1.65 each on average; O2's p orbital along the axis of Vzz holds 1.53 electrons, and the two across it 1.64 each on average; O3's p orbital along the axis of Vzz holds 1.53 electrons, and the two across it 1.64 each on average. These counts move charge from anions to cations, so they compare only between sites with like neighbours, and to about 0.03 electron. In our tests an imbalance of under 0.2 electron followed the gradient poorly.", "The remaining notes are on the crystal's structure and ground state.", "The ground state's moments on plutonium are the spins alone, without the orbital moments that spin–orbit coupling brings. The real moments on plutonium, and their order, may be quite different, or they may vanish.", "The electrons with a U may settle in several states, and this is the lowest that a search found in this cell.", "The ground state's band edges weren't searched for again with spin–orbit coupling, so its gap with that may be too wide."]}, "run_times": {"this_property": ["r²SCAN+U single point with electric field gradients (40 atoms, 54 k-points, spin-polarised): 45 s on 16 vCPUs (AMD EPYC).", "r²SCAN+U single point (40 atoms, 54 k-points, spin-polarised): 2.6 min on 16 vCPUs (Intel Xeon).", "Together these used 53 vCPU-minutes."]}}